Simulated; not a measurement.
{"material": "amorphous LaAlO₃", "defect": "interstitial Na", "method": "These results are calculated by density functional theory, in the hybrid HSE06 unless a key names another functional. The film is modelled by 6 periodic cells, with no surface, which were chosen from 8 for a low energy and a wide gap. First the learned potential PET-MAD-S 1.6 quenched them from the melt at about 60 K/ps, with springs to keep hot anions from pairing. r²SCAN then aged each by keeping whichever of over 100 local disturbances lowered it, and r²SCAN+rVV10 relaxed it to zero stress. Plain r²SCAN then relaxed its atoms once more. Each site is a random hollow of a cell. The film only relaxes about the defect, and isn't melted or annealed with it, so an impurity that was there during growth may be bonded otherwise. The search can move the defect by a bond or more, and to another place at each charge. Our plane-wave PAW DFT code relaxed each charge at fixed volume and spin, first in r²SCAN (500 eV) from distorted starts and from the neighbouring charges' structures, and then in HSE06 (450 eV) from the best of those, at the k-point (¼, ¼, ¼), with Γ too for the band edges. Spin–orbit coupling and zero-point motion are left out. Charged cells have Kumagai and Oba's correction, and vertical levels that of Gake et al., both in our own code, with the film's dielectric constants from perturbation theory in r²SCAN, at Γ in one to three of its cells.", "known_error": "In our tests, mostly on vacancies, H and main-group guests in oxides and nitrides, a site's thermodynamic level in HSE06 moved by 0.05 eV in VASP at the same structures (root mean square), by 0.2 in a cell four times as large, and by 0.2 with 60% more starts, which moved a mean of six sites by 0.1. Most hardly moved, and a few by 1 eV or more. Those starts moved HSE06's vertical levels by 0.4 eV, and formation energies in both HSE06 and r²SCAN by 0.2, apart from two sites in Si₃N₄. Where we compared them, HSE06's gaps of such cells lay from about 1.5 eV under measured ones (SiO₂ and AlN) to about 1 over (Nb₂O₅), so whether a level near an edge is in a real film's gap isn't settled.", "check_against_measurements": "In HSE06, eleven vertical levels in amorphous oxides were 0.9 eV from measured absorption, photoemission and detrapping energies (root mean square), which misses our bar of 0.6, though an absorption also has the attraction that these leave out. The error in a change was 1.2 eV, against 2.1 for predicting none. HSE06's thermodynamic levels in two silicate glasses failed against redox potentials in melts: under 80% of pairs were in order, and changes were worse than predicting none. A melt compensates each charge and these cells don't, and the errors follow the defect's charge, by about 1 eV for each unit.", "definitions": "A level is the Fermi level at which two relaxed charges are equal in energy, whatever barrier lies between them. A vertical level keeps the atoms of its first charge, and has no attraction between electron and hole. Each method's edges are its own highest filled and lowest empty levels of the same cell with nothing added. They can be tail states, and they and the film's own traps can lie on the miscoordinated atoms that a fast quench leaves. U is the level at which a charge gains an electron less that at which it loses one. It is given only at sites where every carrier is on or beside the defect, and the spin on the Na changes in both steps with no bond between anions made or broken, so its mean needn't be the difference of the mean levels. A carrier counts as spread if under about half of it lies in a sphere of 15 atoms' volume. So small a cell can't hold a shallow, hydrogen-like state. A state with no unpaired electron is spin-restricted. Each method has its own state of each charge, which is the lowest that it found, except that one with a spread carrier has to be 0.7 eV lower to count, and one with a carrier trapped elsewhere 0.5 eV. Charges that weren't tried can be lower, as the film itself can trap further carriers. A bond is any contact within 0.45 Å of the covalent radii's sum that no third atom bridges at over 80°. Formation energies have the Fermi level at the method's own valence edge, and exchange atoms with bcc Na. They leave out what the glass itself gained, where undoing the defect shows a gain. If the Na held all the change, its formal valence would be the charge. An atom's spin or share is that in its Voronoi cell.", "charges_tried": ["+1", "0"], "site": "2 of 6", "place_angstrom": [7.28, 7.64, 1.52], "the_host_cells_atoms_by_number_of_bonds_in_r2scan": {"Al": {"4": 21}, "La": {"6": 4, "7": 9, "8": 5, "9": 3}, "O": {"3": 17, "4": 43, "5": 3}}, "structure_before_relaxing_made_from_the_r2scan_host": {"lattice_angstrom": [[11.411, -0.065, 0.473], [-0.072, 11.292, -0.058], [0.481, -0.054, 11.593]], "positions_angstrom": {"Al1": [11.92, 5.52, 1.99], "Al2": [7.65, 8.76, 8.84], "Al3": [3.62, 9.73, 10.02], "Al4": [2.26, 4.85, 5.57], "Al5": [9.8, 1.09, 1.59], "Al6": [4.79, 3.87, 7.69], "Al7": [2.15, 7.43, 3.64], "Al8": [1.24, 0.4, 2.74], "Al9": [10.94, 6.61, 10.83], "Al10": [7.54, 11.59, 9.66], "Al11": [1.24, 2.41, 1.08], "Al12": [5.51, 10.56, 7.52], "Al13": [8.91, 5.59, 6.35], "Al14": [5.72, 2.47, 2.83], "Al15": [5.04, 7.95, 3.65], "Al16": [11.21, 4.38, 7.81], "Al17": [11.03, 9.11, 3.89], "Al18": [5.98, 10.92, 4.45], "Al19": [9.51, 6.64, 3.52], "Al20": [9.07, 0.08, 4.43], "Al21": [2.03, 7.95, 8.75], "La22": [8.03, 2.12, 7.08], "La23": [11.22, 7.58, 7.05], "La24": [10.89, 3.4, 4.6], "La25": [10.33, 2.48, 10.2], "La26": [11.61, 0.79, 6.89], "La27": [2.59, 9.81, 5.88], "La28": [4.68, 11.22, 0.88], "La29": [6.4, 4.93, 4.74], "La30": [2.49, 4.85, 9.91], "La31": [4.94, 7.1, 7.62], "La32": [2.52, 1.21, 9.29], "La33": [8.25, 9.52, 1.08], "La34": [7.91, 5.55, 9.33], "La35": [8.18, 4.66, 1.39], "La36": [7.71, 8.44, 5.52], "La37": [4.89, 7.22, 0.02], "La38": [5.85, 3.12, 10.69], "La39": [0.9, 8.65, 0.45], "La40": [3.65, 1.87, 5.25], "La41": [10.57, 10.08, 9.61], "La42": [3.56, 4.71, 2.23], "O43": [9.11, 0.75, 8.87], "O44": [8.82, 0.12, 2.7], "O45": [9.65, 6.81, 5.29], "O46": [10.56, 2.89, 7.22], "O47": [4.68, 3.48, 3.88], "O48": [9.83, 9.89, 4.88], "O49": [9.22, 5.48, -0.69], "O50": [0.68, 5.33, 6.11], "O51": [7.92, 3.22, 9.22], "O52": [4.08, 0.08, 10.56], "O53": [10.43, 5.29, 2.9], "O54": [11.34, 1.49, 2.53], "O55": [7.36, 6.26, 6.75], "O56": [5.52, 7.23, 5.2], "O57": [8.68, 4.12, 5.49], "O58": [3.75, 9.01, 11.64], "O59": [9.81, 11.26, 0.18], "O60": [1.78, 3.25, 4.93], "O61": [10.53, 8.25, 11.41], "O62": [6.6, 7.56, 9.55], "O63": [9.93, 1.41, 5.13], "O64": [9.84, 5.5, 7.81], "O65": [6.07, 9.25, 0.84], "O66": [1.69, 0.32, 4.42], "O67": [11.75, 6.11, 0.35], "O68": [5.41, 0.83, 3.42], "O69": [0.8, 8.3, 4.4], "O70": [10.1, 8.11, 2.78], "O71": [1.58, 6.9, 2.04], "O72": [3.97, 3.02, 9.0], "O73": [4.21, 9.69, 8.34], "O74": [3.37, 7.13, 9.54], "O75": [4.88, 10.88, 5.86], "O76": [2.4, 1.2, 1.7], "O77": [0.5, 7.11, 8.93], "O78": [2.4, 7.83, 7.04], "O79": [4.92, 2.62, 1.3], "O80": [9.18, 8.35, 8.1], "O81": [8.06, 9.93, 10.06], "O82": [2.54, 0.83, 6.97], "O83": [7.84, 6.34, 3.25], "O84": [6.92, 0.94, 11.19], "O85": [3.41, 8.65, 3.8], "O86": [6.45, 0.52, 8.38], "O87": [5.79, 3.03, 6.52], "O88": [11.96, 4.01, 9.31], "O89": [1.6, 2.62, 10.98], "O90": [6.64, 9.19, 7.42], "O91": [9.86, 2.6, 12.53], "O92": [7.56, -0.02, 5.32], "O93": [5.54, 5.1, 8.67], "O94": [6.94, 5.09, 11.51], "O95": [2.67, 5.9, 4.26], "O96": [6.22, 9.33, 3.75], "O97": [4.9, 6.7, 2.41], "O98": [0.39, 9.89, 7.0], "O99": [1.85, 9.47, 9.71], "O100": [3.58, 5.05, -0.03], "O101": [11.72, 0.84, 9.28], "O102": [1.25, 4.02, 1.84], "O103": [11.96, 10.05, 2.72], "O104": [3.56, 4.73, 6.75], "O105": [7.18, 3.36, 3.02], "Na106": [7.28, 7.64, 1.52]}}, "gap_in_hse06_ev": 5.29, "gap_in_r2scan_ev": 4.23, "levels": [{"charges": "+1/0", "above_valence_edge_in_hse06_ev": 4.69, "below_conduction_edge_in_hse06_ev": 0.61, "above_valence_edge_in_r2scan_ev": 3.85}], "vertical_levels": [{"from_charge": "0", "to_charge": "+1", "above_valence_edge_in_hse06_ev": 3.55, "below_conduction_edge_in_hse06_ev": 1.75}], "states_in_hse06": [{"charge": "+1", "unpaired_electrons": 0, "lowest_of_the_charges_tried_at_fermi_levels": "below 4.69 eV", "formation_energy_in_r2scan_ev": -2.41, "correction_included_in_hse06_ev": 0.18, "bonds_of_the_added_Na": "O at 2.12, O at 2.20, O at 2.20, O at 2.37 Å", "unpaired_electrons_tried_in_either_method": [0], "starts": {"HSE06": 1, "r²SCAN": 7}, "largest_force_ev_per_angstrom": 0.026, "relaxed_positions_of_atoms_that_moved_over_0.15_angstrom": {"Al5": [9.88, 1.23, 1.59], "Al9": [10.93, 6.77, 10.88], "Al15": [4.85, 7.9, 3.82], "La33": [8.35, 9.86, 0.8], "La37": [4.76, 7.16, -0.15], "O49": [9.08, 5.81, -0.56], "O56": [5.45, 7.11, 5.25], "O59": [9.83, 11.53, 0.05], "O61": [10.66, 8.45, 11.42], "O85": [3.27, 8.62, 3.93], "O91": [9.94, 2.73, 12.54], "O96": [6.1, 9.22, 3.81], "Na106": [6.86, 7.69, 2.17]}}, {"charge": "0", "unpaired_electrons": 1, "carriers": "on or beside the defect", "lowest_of_the_charges_tried_at_fermi_levels": "above 4.69 eV", "formation_energy_in_r2scan_ev": 1.44, "bonds_of_the_added_Na": "O at 2.14, O at 2.20, O at 2.34, O at 2.38, La at 2.87 Å", "atoms_with_most_spin": [{"atom": "Na106", "spin": 0.27}, {"atom": "La33", "spin": 0.16, "from_the_added_atom_angstrom": 2.9, "bonds": "O at 2.23, O at 2.44, O at 2.47, O at 2.52, O at 2.59, Na at 2.87 Å"}], "unpaired_electrons_tried_in_either_method": [1], "starts": {"HSE06": 1, "r²SCAN": 11}, "largest_force_ev_per_angstrom": 0.02, "relaxed_positions_of_atoms_that_moved_over_0.15_angstrom": {"Al15": [4.87, 7.92, 3.83], "La33": [8.23, 9.77, 0.76], "O59": [9.83, 11.47, 0.05], "O61": [10.66, 8.36, 11.33], "O65": [6.04, 9.42, 0.87], "O83": [7.87, 6.29, 3.48], "O85": [3.3, 8.65, 3.93], "O88": [12.02, 3.87, 9.27], "O96": [6.13, 9.23, 3.83], "Na106": [6.88, 7.68, 2.19]}}]}